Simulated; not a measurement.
{"formula": "MgSc2HfS6", "space_group": "R3", "property": "relaxed structure and formation energy", "method": {"name": "r²SCAN", "program": "our DFT code", "known_error": "On compounds other than oxides and halides in our tests, it missed measured formation enthalpies by 0.06 eV per atom and volumes by 1.6% on average. Its competing phases and elements may have used one too. Put on one zero, their energies agreed within 0.13 meV per atom in nine of ten, but about one magnetic run in fifty ended in another state."}, "notes": ["A learned potential took the relaxation's first steps, and DFT finished it. No distortion of lower symmetry was looked for, except any that an order of spins or orbitals brings, so the crystal may be unstable against one.", "The values with spin–orbit coupling rest on a further run, with no atom moved. All the others leave it out.", "The hull is built from a list of measured and predicted phases of these elements, in the same method. Most of those were relaxed by a learned potential and then loosely by DFT, which in a few left the potential's cell as it was.", "In our tests the cohesive energies of 22 transition metals missed by 0.4 eV per atom on average, and a compound carries its elements' errors in proportion.", "A label such as Sc1 counts that element's sites, in the structure's order.", "Our list of phases has no other structure of this formula, so none was compared.", "The gap in r²SCAN is typically 20 to 30% too narrow, by our tests."], "values": {"formation_energy_eV_per_atom": -1.934, "energy_above_hull_meV_per_atom": 51, "cohesive_energy_eV_per_atom": 5.32, "band_gap_eV": 2.04, "gap_is_direct": false, "least_direct_gap_eV": 2.18, "density_g_per_cm3": 3.83, "volume_Å3_per_atom": 21.02, "magnetic_order": "none", "formation_energy_with_spin_orbit_eV_per_atom": -1.933, "band_gap_with_spin_orbit_eV": 2.01, "least_direct_gap_with_spin_orbit_eV": 2.15, "dimensions_of_bonding": 3, "is_polar": true, "nearest_neighbours_Å": {"Hf–S": 2.51, "Mg–S": 2.54, "Sc–S": 2.55}, "neighbours": {"Mg": "6 S (3 at 2.54 and 3 at 2.69 Å) [MgS₆ octahedron, angles 81 to 101°]", "Sc1": "6 S (3 at 2.55 and 3 at 2.61 Å) [ScS₆ octahedron, angles 84 to 97°]", "Sc2": "6 S (3 at 2.57 and 3 at 2.61 Å) [ScS₆ octahedron, angles 82 to 99°]", "Hf": "6 S (3 at 2.51 and 3 at 2.58 Å) [HfS₆ octahedron, angles 83 to 97°]", "S1": "1 Hf at 2.51 Å, 2 Sc at 2.57 and 2.61 Å and 1 Mg at 2.69 Å", "S2": "1 Mg at 2.54 Å, 2 Sc at 2.55 and 2.61 Å and 1 Hf at 2.58 Å"}, "shortest_distances_of_other_pairs_Å": {"Sc–Hf": 3.37, "Mg–Sc": 3.43}, "lowest_mixture_of_other_formulas": [{"formula": "MgSc2S4", "space_group": "Fd-3m", "share_of_atoms": 0.7, "formation_energy_eV_per_atom": -2.062, "structure_is_from": "the Materials Project"}, {"formula": "HfS2", "space_group": "P-3m1", "share_of_atoms": 0.3, "formation_energy_eV_per_atom": -1.804, "structure_is_from": "the Materials Project"}], "energy_above_that_mixture_meV_per_atom": 51}, "structure": {"cell": {"a": 6.434, "c": 17.585}, "sites": [["Mg", "3a", 0, 0, 0], ["Sc", "3a", 0, 0, 0.195], ["Sc", "3a", 0, 0, 0.6977], ["Hf", "3a", 0, 0, 0.5061], ["S", "9b", 0.009, 0.3179, 0.1008], ["S", "9b", 0.0296, 0.6725, 0.2673]], "relaxed_in": "r²SCAN", "before_relaxation": {"source": "a calculated one from the Alexandria database", "space_group": "R3", "cell": {"a": 6.454, "c": 17.632}, "sites": [["Mg", "3a", 0, 0, 0], ["Sc", "3a", 0, 0, 0.1943], ["Sc", "3a", 0, 0, 0.6975], ["Hf", "3a", 0, 0, 0.5065], ["S", "9b", 0.0095, 0.3186, 0.1007], ["S", "9b", 0.0302, 0.6734, 0.2673]]}}, "repeats": [{"of": "relaxation and ground state", "report": ["VASP relaxed MgSc₂HfS₆ again in r²SCAN, from our DFT code's structure but with its own starting spins, with VASP's own PAW files and energies of the elements. Our DFT code's values are in brackets.", "It has space group R3, with a = 6.430 Å (6.434 Å), c = 17.575 Å (17.585 Å), and no atom shifted by more than 0.004 Å within the cell.", "Formation energy: −1.940 eV per atom (−1.934).", "Volume: 20.97 Å³ per atom (21.02).", "Gap: 2.04 eV (2.04)."], "run_times": {"this_calculation": ["The learned potential PET-OMat, finite-difference Hessian to precondition DFT's relaxation (10 atoms): 12 s on 4 vCPUs (Intel Xeon)."]}}], "notes_on_the_results": {"notes": ["The formation energy is relative to hcp Mg, hcp Sc (ferromagnetic in r²SCAN, unlike the real metal; the moments lower it by about 40 meV per atom), hcp Hf and orthorhombic S₈.", "No moments survive from a start with parallel spins.", "The band gap is indirect, from Γ to the zone-boundary point k = (0, 0.5, 1). The least direct gap lies at Γ. Here k is in the reciprocal axes of the conventional cell."]}, "run_times": {"relaxation_and_ground_state": ["The learned potential PET-MAD, first guess at the structure, which DFT may not use (10 atoms): 14 s on 4 vCPUs (Intel Xeon).", "Our DFT code, r²SCAN single point, 3 runs (10 atoms): from 6 s (3×3×3 k-mesh) to 16 s (4×4×4 k-mesh, spin-polarised) on 4 vCPUs (AMD EPYC), summing to 37 s.", "Our DFT code, r²SCAN relaxation (10 atoms, 4×4×4 k-mesh, 6 steps): 19 s on 4 vCPUs (AMD EPYC).", "Our DFT code, r²SCAN single point with band energies, 2 runs (10 atoms, 4×4×4 k-mesh): 10 s (bands at 10 k-points) and 18 s (bands at 68 k-points) on 4 vCPUs (AMD EPYC).", "Our DFT code, r²SCAN+SOC single point with band energies (10 atoms, 3×3×3 k-mesh, bands at 10 k-points): 10 s on 16 vCPUs (AMD EPYC).", "Together these used 9.2 vCPU-minutes."]}}